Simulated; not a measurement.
{"fragment": "Hf(NH)F3", "formula": "HfHNF3", "face": "HfN(100)", "about": "Part of a network of reactions for the thermal atomic layer deposition of HfN on itself. The slab was cut from the crystal at rev-vdW-DF2's lattice (a = 4.529 Å), and is 6.9 Å thick, with its lowest 50% of atoms held and Hf and N outermost. In rev-vdW-DF2 it had the lowest surface energy of 6 endings with the film's own formula, of 6 low-index faces that aren't polar, each in its smallest cell. In rev-vdW-DF2's tests of this slab with Cl, CO and an adatom, a finer k-mesh than the energies' moved an energy of adsorption by up to 0.02 eV (1.1%), a wider cell (where the site was the same) by 0.01 eV (0.6%), and more held layers by 0.07 eV (3.0%), where the percentages are of those energies' mean size. Its low work function can bring the program's warning of density in the vacuum, but 7.5 Å more vacuum moved the energies of NH₃, NH₂ and Br by at most 0.001 eV (0.1% of their binding). Vibrations are taken on a rigid slab, so by the reduced mass the stretch of a bond to one of its N, other than H's, can be a quarter or more too low.", "method": "Plane-wave PAW DFT. rev-vdW-DF2 made the structures and vibrations, from starts that learned potentials proposed, and r²SCAN+rVV10, optB88-vdW and RPBE are single points on those structures. optB88-vdW is close kin to rev-vdW-DF2, so their agreement shows little, and RPBE has no dispersion, so it binds large fragments too weakly. A star marks what is adsorbed. Each fragment is alone in its cell on a clean face, where a film that grows is crowded and rough. Energies are electronic, with no zero-point energy unless they say so. The slab is Hf40N40, with its lowest 40 atoms held, in a cell of 1.03 nm² by 25 Å, with a dipole correction. Its k-mesh is 2×2 shifted for structures and 3×3 for energies, which are extrapolated from a Gaussian smearing of 0.2 eV. Each energy had a search for lower electronic states. rev-vdW-DF2's also tested for a magnet, and the other methods have spin only where it found one. Free molecules and solids were relaxed in rev-vdW-DF2 too, in cells and meshes of their own, and each method has one cutoff for them and the slab. Atoms count as bonded within 1.22 times the sum of their covalent radii plus 0.1 Å, and hollows of different stacking aren't told apart. Wavenumbers are with the slab held still, so by the reduced mass the stretch of a bond to one of its atoms is too low, by up to about half where that atom is much the lighter.", "search": "The learned potential PET-MAD relaxed 112 starts, which were made by docking it at random sites. It then tried 96 changes to the lowest. Another learned potential relaxed 144 more starts. DFT relaxed 2 of the proposed structures.", "known_errors": ["Against 9 binding energies of H, O and small molecules on Ru, Rh and Ir, derived from measurements, the mean absolute error was 0.33 eV (29% of the mean size) in rev-vdW-DF2, 0.49 (43%) in r²SCAN+rVV10, 0.33 (29%) in optB88-vdW and 0.29 (25%) in RPBE. In rev-vdW-DF2, all of them were too strong. RPBE's error is mostly that of NH₃ and two alkanes, which it binds too weakly or not at all. In rev-vdW-DF2, 7 differences between them of over 0.2 eV (0.61 on average) were 25% off, and 100% had the right sign. So rev-vdW-DF2 missed our pass mark (0.2 eV and 25%, with differences under 50% off and 85% right in sign). Trends between faces are barely tested. No measured case had a halogen, a precursor or a large ligand, or was on Mo or a compound.", "In all 26 whole reactions that were checked against tabulated enthalpies (of metal halides, carbonyls and RuO₄), all four methods put the way from the gaseous precursor to the film too far uphill, by a mean 1.6 to 1.9 eV a molecule (47% to 57% of the mean size). Their spread doesn't show this error, and how it's shared among the steps is unknown.", "A random 75 early fragments were searched again, about three times as hard and from another seed. In rev-vdW-DF2 that found a state over 0.1 eV lower (3% of a mean formation energy) in 6 of them, by at most 0.8 eV. The larger ones among them had had about 50 to 65 starts on PET-MAD, where later ones have 112."], "first_starts_that_became_something_else_on_PET-MAD": {"Hf(NH)F2* + F*": 1}, "formation_energy_eV": {"reaction": "Hf(solid) + 3 HF(g) + NH3(g) → Hf(NH)F3* + 2.5 H2(g)", "rev-vdW-DF2": -8.87, "r²SCAN+rVV10": -9.79, "optB88-vdW": -9.42, "RPBE": -7.48, "range": "2.31 eV, 26% of their mean size (0.92 eV without RPBE)", "signs": "agree"}, "in_rev-vdW-DF2": {"bonded": "Hf to 4 Hf and 1 N; F to 1 Hf (×3); N to 1 Hf", "bonds_to_the_slab_Å": {"Hf1–N(s)": [2.04], "Hf1–Hf(s)": [3.06, 3.2, 3.2, 3.25], "F2–Hf(s)": [2.19], "F3–Hf(s)": [2.21], "F4–Hf(s)": [2.21], "N5–Hf(s)": [2.19]}, "own_bonds_Å": {"Hf1–F2": 2.17, "Hf1–F3": 2.09, "Hf1–F4": 2.09, "Hf1–N5": 1.96, "N5–H6": 1.02}, "bader_charge_e": -1.12, "bader_charges_e": {"Hf1": 2.34, "F2": -0.79, "F3": -0.78, "F4": -0.78, "N5": -1.47, "H6": 0.35}, "work_function_eV": {"clean": 2.87, "with_it": 3.05}, "d_band_centre_of_the_bonded_atoms_when_clean_eV": 1.44, "largest_move_of_a_slab_atom_Å": 0.22, "wavenumbers_cm-1": "87 92 137 170 179 190 234 268 275 298 372 401 412 422 423 593 680 3454", "poses_and_their_eV_above_it_on_the_structures_mesh": [["Hf to 4 Hf and 1 N; F to 1 Hf (×3); N to 1 Hf", 0.0], ["Hf to 4 Hf and 1 N; F to 1 Hf (×2); N to 1 Hf", 0.16]], "structure_Å": "Hf1 0.00 0.00 2.10; F2 -0.97 -1.94 2.14; F3 1.76 -1.13 2.13; F4 -1.96 0.73 2.13; N5 0.87 1.75 2.22; H6 1.25 2.52 2.79; Hf(s) -2.16 0.97 -0.06; Hf(s) -1.10 -2.19 -0.04; Hf(s) 2.07 -1.15 -0.06; Hf(s) 1.02 2.04 0.05; N(s) -0.04 -0.08 0.06"}, "run_times": ["a search for a fragment's poses with the learned potential PET-MAD (86 atoms): 404 s on 16 vCPUs (AMD EPYC).", "relaxations with a learned potential, and not DFT (86 atoms): 27 s on one shared H100.", "rev-vdW-DF2 relaxation of a slab, 3 runs (80 to 86 atoms): 41 to 261 s each on 16 vCPUs (AMD EPYC, Intel Xeon).", "rev-vdW-DF2 single point on a slab, with a search for lower electronic states, 3 runs (80 to 86 atoms): 50 to 677 s each on 16 vCPUs (AMD EPYC, Intel Xeon).", "r²SCAN+rVV10 single point on a slab, with a search for lower electronic states, 2 runs (80 to 86 atoms): 185 to 212 s each on 16 vCPUs (AMD EPYC).", "optB88-vdW single point on a slab, with a search for lower electronic states, 2 runs (80 to 86 atoms): 68 to 76 s each on 16 vCPUs (AMD EPYC).", "RPBE single point on a slab, with a search for lower electronic states, 2 runs (80 to 86 atoms): 60 to 65 s each on 16 vCPUs (AMD EPYC).", "rev-vdW-DF2 force constants of an adsorbate by finite differences in the DFT code (86 atoms): 846 s on 16 vCPUs (AMD EPYC)."]}